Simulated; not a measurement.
{"what": "The passage of one Co atom through monolayer 1H-WSe₂ with no defect, at 6% biaxial tension.", "series": ["Metals through monolayer 1H-WSe₂ with no defect, at 6% biaxial tension (the metal changes)", "Co through monolayer 1H-WSe₂ with no defect, under biaxial tension (the strain changes)"], "method": "Plane-wave PAW DFT in our DFT code, with a smooth cutoff about 510 eV, Gaussian smearing of 0.01 eV, a dipole correction and a search for lower electronic states at each minimum and top. Structures, and every value that names no other method, are from r²SCAN+rVV10 on Γ alone, at its own lattice constant. The values of HSE06+rVV10, rev-vdW-DF2, RPBE are single points at those structures, and not their own minima or saddles. HSE06's rVV10 has our DFT code's own fitted damping. RPBE has no dispersion. Each value under energies includes the change that r²SCAN+rVV10 gave on a Γ-centred 3×3 k-mesh. The periodic cell is neutral, with one guest, and the sheet free-standing, with no substrate, metal film or field. Energies are static, with no zero-point or thermal terms, and with collinear spin and no spin–orbit coupling.", "search": "The learned potential PET-MAD-S 1.6 proposed the structures: it dropped the atom on up to ten spots of each face (or of one, where they're alike) and put it at 16 random places in the sheet, all within 2.6 Å of the cell's middle, and relaxed 7 ways through, of which 1 had its minima relaxed in DFT. The minima and tops given here were then relaxed in r²SCAN+rVV10, with every atom free and the cell fixed, the tops by a climbing elastic band. The atom was also dropped on any of the usual sites that those lacked in r²SCAN+rVV10 itself. The path is the lowest over all those hops, which may be joined through copies by symmetry. Hops that looked far lower than the highest weren't climbed. No path was tried on which the atom stays behind in place of one of the sheet's, so a lower route may exist.", "lab_check": "The barriers are unchecked, as we found no measured one for a metal's passage through a known opening. Against related measurements, mostly on supported sheets or bulk crystals, r²SCAN+rVV10 missed two of our marks. Taking a top under the free atom's energy plus 0.3 eV as passable, it gave 4 of 5 reported outcomes (3 of them inferred with DFT's help), but not the only one that was blocked, Au at bilayer silica. For K on graphene it gave a binding 46% (0.46 eV) stronger, and a height just over 7% lower, than those on graphite, against marks of 25% and 7%. It met our marks on 6 bond lengths in graphene's holes (1.2% off on average; 4 are EXAFS fits of N-doped carbon powders) and on adatoms' sites and magnetism (5 of 6 right, but not Co's site).", "known_errors": "The search can miss a lower path or minimum. A second one, with other random starts and twice the effort, moved 5 of 58 random cases' barriers by over 0.1 eV: one down by 0.4 eV (53%), and four up by 8 to 14%. Another learned potential led DFT to a barrier over 0.1 eV lower in 2 of 27 (by 4 to 5%), and to such a deeper minimum in 1 of 28 (by 7% of its binding). Cells about twice as large moved 10 barriers by 0.05 eV on average (1.5% of their mean, but 45% of the smallest), and their binding energies by up to 7%, though the cases that depend most on the k-mesh weren't among them. In 4 cases VASP, on the same structures, differed by up to 0.02 eV in the barrier (at most 8%) and up to 0.13 eV in the binding energy (29% of that one).", "definitions": "A minimum counts if the guest has pulled none of the sheet's atoms from its place, or else only where no other was found. A landing is the lowest such one that an atom dropped from that side relaxed into, which can lie within the sheet, or at which the proposed paths stopped at over 2.2 Å from the middle on that side, if the way from there has the same top. A barrier is the path's top over that landing, so it leaves out the energy to get away again afterwards. The binding energy is the free atom's and the empty sheet's, less that of the deepest minimum that counts, which needn't lie on the path. A height is over the sheet's middle plane, as that lies about the atom. The solid metal is hcp Co.", "doubts": ["Some of these results are doubtful; see the notes after them."], "empty_sheet": {"cell": "W27Se54", "unstrained_lattice_constant_A": 3.299, "faces_are_alike": true, "widest_straight_channel_radius_to_the_nuclei_A": 2.02, "cell_moment_muB": {"r²SCAN+rVV10": 0.0, "HSE06+rVV10": 0.0, "rev-vdW-DF2": 0.0, "RPBE": 0.0}, "highest_filled_and_lowest_empty_level_from_the_upper_vacuum_eV": {"r²SCAN+rVV10": [-5.33, -4.56], "HSE06+rVV10": [-5.57, -4.47]}}, "free_atom_moment_muB": {"r²SCAN+rVV10": 3.0, "HSE06+rVV10": 3.0, "rev-vdW-DF2": 3.0, "RPBE": 3.0}, "outcome": "A trap lies on the path, out of which the atom has to climb about 1.2 eV in r²SCAN+rVV10, more than the barrier from above. A negative barrier means that those single points put the top's structure under the landing's, so that they show no barrier at that structure. In r²SCAN+rVV10 the cell's moment is 3 μB at the upper landing and 1 at the top, so the barrier assumes that the spin changes freely on the way.", "energies": {"barrier_from_above_eV": {"r²SCAN+rVV10": 0.16, "HSE06+rVV10": 0.73, "rev-vdW-DF2": -0.2, "RPBE": -0.09}, "binding_energy_eV": {"r²SCAN+rVV10": 3.18, "HSE06+rVV10": 2.29, "rev-vdW-DF2": 3.46, "RPBE": 2.46}, "top_over_the_free_atom_eV": {"r²SCAN+rVV10": -1.94, "HSE06+rVV10": -0.96, "rev-vdW-DF2": -2.26, "RPBE": -1.4}, "top_over_the_deepest_minimum_eV": {"r²SCAN+rVV10": 1.24, "HSE06+rVV10": 1.33, "rev-vdW-DF2": 1.19, "RPBE": 1.06}, "deepest_minimum_over_the_solid_metal_eV": {"r²SCAN+rVV10": 1.71}, "top_over_the_solid_metal_eV": {"r²SCAN+rVV10": 2.95}}, "agreement": {"barrier_from_above": "The 4 functionals span 0.93 eV (581% of r²SCAN+rVV10's value), and differ in sign.", "binding_energy": "The 4 functionals span 1.17 eV (37% of r²SCAN+rVV10's value), and agree on the sign.", "top_over_the_free_atom": "The 4 functionals span 1.30 eV (67% of r²SCAN+rVV10's value), and agree on the sign."}, "landing_from_above": {"height_A": 2.59, "nearest_neighbours_A": {"Se": [2.36, 2.36, 2.36], "W": [2.6]}, "guest_hirshfeld_moment_muB": 1.9, "guest_bader_charge_e": 0.56, "largest_move_of_a_sheet_atom_A": 0.13, "cell_moment_muB": {"r²SCAN+rVV10": 3.0, "HSE06+rVV10": 3.0, "rev-vdW-DF2": 1.0, "RPBE": 1.0}, "about_the_moments": "On the finer k-mesh r²SCAN+rVV10 gives the cell 2.56 μB, so these moments, and the splitting of any levels, come partly from the coarser one.", "highest_filled_and_lowest_empty_level_from_the_upper_vacuum_eV": {"r²SCAN+rVV10": [-4.45, -4.34], "HSE06+rVV10": [-4.57, -4.27]}}, "deepest_minimum": {"height_A": 0.64, "nearest_neighbours_A": {"W": [2.36, 2.37, 2.37], "Se": [2.37, 2.37, 2.37]}, "guest_hirshfeld_moment_muB": 1.02, "guest_bader_charge_e": 0.13, "largest_move_of_a_sheet_atom_A": 0.27, "cell_moment_muB": {"r²SCAN+rVV10": 1.0, "HSE06+rVV10": 1.0, "rev-vdW-DF2": 1.0, "RPBE": 1.0}, "highest_filled_and_lowest_empty_level_from_the_upper_vacuum_eV": {"r²SCAN+rVV10": [-5.3, -4.52], "HSE06+rVV10": [-5.53, -4.44]}}, "top_of_the_path": {"height_A": 1.87, "nearest_neighbours_A": {"W": [2.2], "Se": [2.22, 2.31, 2.58]}, "guest_hirshfeld_moment_muB": 1.23, "guest_bader_charge_e": 0.29, "sheet_bonds_opened": ["Se–W from 2.58 to 3.50 Å"], "largest_move_of_a_sheet_atom_A": 0.63, "cell_moment_muB": {"r²SCAN+rVV10": 1.0, "HSE06+rVV10": 1.0, "rev-vdW-DF2": 1.0, "RPBE": 1.0}, "highest_filled_and_lowest_empty_level_from_the_upper_vacuum_eV": {"r²SCAN+rVV10": [-5.13, -4.49], "HSE06+rVV10": [-5.39, -4.4]}, "energy_of_bending_the_sheet_alone_eV": 2.03}, "path": {"about": "From above to below, in r²SCAN+rVV10, without the finer mesh. Energies count from the landing from above, and the images' include the smearing's entropy.", "steps": [{"minimum_eV": 0.0, "height_A": 2.59, "nearest_neighbours_A": {"Se": [2.36, 2.36, 2.36], "W": [2.6]}}, {"hop": "climbed", "top_eV": 0.27, "images_height_A": [2.59, 2.2, 1.87, 1.48, 1.01, 0.64], "images_eV": [0.0, 0.24, 0.27, 0.1, -0.68, -0.95], "images_cell_moment_muB": [3.0, 1.0, 1.0, 1.0, 1.0, 1.0]}, {"minimum_eV": -0.95, "height_A": 0.64, "nearest_neighbours_A": {"W": [2.36, 2.37, 2.37], "Se": [2.37, 2.37, 2.37]}}, {"hop": "climbed", "top_eV": -0.56, "images_height_A": [0.64, 0.43, 0.0, -0.45, -0.64], "images_eV": [-0.95, -0.86, -0.56, -0.87, -0.95], "images_cell_moment_muB": [1.0, 1.0, 1.0, 1.0, 1.0]}, {"minimum_eV": -0.95, "height_A": -0.64, "nearest_neighbours_A": {"W": [2.36, 2.37, 2.37], "Se": [2.37, 2.37, 2.37]}}, {"hop": "a copy of another by symmetry", "top_eV": 0.27, "images_height_A": [-0.64, -1.01, -1.48, -1.87, -2.2, -2.59], "images_eV": [-0.95, -0.68, 0.1, 0.27, 0.24, 0.0], "images_cell_moment_muB": [1.0, 1.0, 1.0, 1.0, 1.0, 3.0]}, {"minimum_eV": 0.0, "height_A": -2.59, "nearest_neighbours_A": {"Se": [2.36, 2.36, 2.36], "W": [2.6]}}]}, "structures": {"about": "Cartesian positions in Å, from r²SCAN+rVV10, of the guest and of 24 of the sheet's atoms about its way.", "cell": [[15.737, 9.086, 0.0], [-15.737, 9.086, 0.0], [0.0, 0.0, 17.0]], "empty": ["W 3.50 2.02 0.00", "Se -3.50 4.04 1.60", "Se -3.50 4.04 -1.60", "W 0.00 2.02 0.00", "Se 1.75 1.01 1.60", "Se 1.75 1.01 -1.60", "W -1.75 5.05 0.00", "Se 0.00 4.04 1.60", "Se 0.00 4.04 -1.60", "W 1.75 5.05 0.00", "Se 3.50 4.04 1.60", "Se 3.50 4.04 -1.60", "W 0.00 -4.04 0.00", "W -1.75 -1.01 0.00", "Se 0.00 -2.02 1.60", "Se 0.00 -2.02 -1.60", "W 1.75 -1.01 0.00", "Se 3.50 -2.02 1.60", "Se 3.50 -2.02 -1.60", "Se -3.50 -2.02 1.60", "Se -3.50 -2.02 -1.60", "W -3.50 2.02 0.00", "Se -1.75 1.01 1.60", "Se -1.75 1.01 -1.60"], "landing_from_above": ["Co 0.00 2.02 2.64", "W 3.53 2.04 0.01", "Se -3.53 4.06 1.61", "Se -3.51 4.05 -1.60", "W 0.00 2.02 0.04", "Se 1.85 0.95 1.65", "Se 1.74 1.01 -1.55", "W -1.79 5.06 0.01", "Se 0.00 4.16 1.65", "Se 0.00 4.03 -1.55", "W 1.78 5.06 0.02", "Se 3.53 4.05 1.61", "Se 3.51 4.05 -1.59", "W 0.00 -4.06 0.00", "W -1.74 -1.05 0.01", "Se 0.00 -2.05 1.61", "Se 0.00 -2.03 -1.60", "W 1.74 -1.05 0.01", "Se 3.51 -2.05 1.59", "Se 3.49 -2.02 -1.60", "Se -3.51 -2.05 1.60", "Se -3.49 -2.02 -1.60", "W -3.52 2.05 0.01", "Se -1.85 0.95 1.65", "Se -1.74 1.01 -1.55"], "deepest_minimum": ["Co 0.00 0.00 0.74", "W 3.55 2.05 0.02", "Se -3.51 4.08 1.60", "Se -3.50 4.04 -1.61", "W 0.00 2.27 0.09", "Se 1.87 1.08 1.72", "Se 1.75 1.01 -1.46", "W -1.74 5.09 -0.01", "Se 0.00 4.22 1.67", "Se 0.00 4.13 -1.64", "W 1.74 5.09 -0.01", "Se 3.51 4.08 1.60", "Se 3.50 4.04 -1.61", "W 0.00 -4.10 0.02", "W -1.97 -1.14 0.09", "Se 0.00 -2.16 1.72", "Se 0.00 -2.02 -1.46", "W 1.97 -1.14 0.09", "Se 3.65 -2.11 1.67", "Se 3.57 -2.06 -1.64", "Se -3.65 -2.11 1.67", "Se -3.57 -2.06 -1.64", "W -3.55 2.05 0.02", "Se -1.87 1.08 1.72", "Se -1.75 1.01 -1.46"], "top_of_the_path": ["Co 0.16 1.57 1.93", "W 3.60 2.02 0.09", "Se -3.52 4.06 1.56", "Se -3.52 4.05 -1.64", "W -0.20 2.21 -0.14", "Se 2.24 0.79 1.93", "Se 1.72 1.03 -1.39", "W -1.78 5.10 -0.04", "Se -0.02 4.12 1.58", "Se -0.01 4.21 -1.70", "W 1.76 5.07 0.00", "Se 3.51 4.06 1.63", "Se 3.51 4.00 -1.57", "W 0.00 -4.04 0.04", "W -1.79 -1.06 0.07", "Se -0.01 -2.05 1.68", "Se 0.02 -1.99 -1.52", "W 1.80 -1.07 0.13", "Se 3.59 -2.11 1.65", "Se 3.49 -2.02 -1.56", "Se -3.56 -2.07 1.62", "Se -3.50 -2.03 -1.58", "W -3.57 2.03 -0.03", "Se -2.04 0.90 1.73", "Se -1.84 0.95 -1.60"]}, "notes_on_the_results": {"doubts": ["The finer k-mesh moved r²SCAN+rVV10's barrier from 0.27 to 0.16 eV, so it probably depends on the cell's size too. On that mesh the guest leaves a band partly filled, which at this coverage costs an energy that a lone atom wouldn't pay."]}, "run_times": ["relaxation with r²SCAN+rVV10 in our DFT code (3 atoms): 8 s on 8 vCPUs (AMD EPYC).", "starting structures, relaxed by the learned potential PET-MAD-S 1.6 (81 atoms): 40 s on 4 vCPUs (AMD EPYC).", "r²SCAN+rVV10 relaxations in our DFT code, with searches for lower electronic states, 11 runs (81 to 82 atoms): 154 to 717 s each on 16 vCPUs (AMD EPYC).", "a search for resting places and paths, by the learned potential PET-MAD-S 1.6 (82 atoms): 459 s on 8 vCPUs (AMD EPYC).", "r²SCAN+rVV10 climbing elastic band in our DFT code, with a search for lower electronic states at its top, 2 runs (82 atoms): 1,607 to 2,122 s each on 16 vCPUs (AMD EPYC).", "single points in our DFT code, with searches for lower electronic states, by r²SCAN+rVV10, rev-vdW-DF2, RPBE, 5 runs (1 to 82 atoms): 174 to 979 s each on 16 vCPUs (AMD EPYC).", "HSE06+rVV10 single point in our DFT code, started from r²SCAN+rVV10's, with searches for lower electronic states, 5 runs (1 to 82 atoms): 36 to 69 s each on one H200.", "single points in our DFT code, with searches for lower electronic states, by r²SCAN+rVV10 (81 atoms): 196 s on 16 vCPUs (AMD EPYC).", "r²SCAN+rVV10 relaxation of the solid metal in our DFT code (2 atoms): 12 s on 8 vCPUs (AMD EPYC)."]}